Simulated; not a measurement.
{"formula": "RbInNpCl6", "space_group": "P4_2nm", "property": "Mössbauer parameters", "of": {"nucleus": "237Np"}, "method": {"name": "r²SCAN", "program": "dft", "known_error": "In our tests its isomer shifts missed 6 measured ones by 6 mm/s on average, of a range of 92."}, "notes": ["The parameters are for atoms at rest. They are calculated with harder PAW data than usual. Velocities are for the γ ray of 59.54 keV. They are calculated without the U, on the structure and in the magnetic order that r²SCAN+U gave. The coupling is eQVzz, for the ground level's tabulated quadrupole moment Q of +3886 mb (Stone, IAEA, INDC(NDS)-0833, 2021).", "The isomer shift is against NpAl₂, from the density at the nucleus by a straight line that is fitted to the measured shifts of 6 sites. So few sites, of which only one is in a metal, make the known error itself unsure. The one of Np(VI) was missed by 16 mm/s when it was left out of the fit. We haven't compared this nucleus's calculated couplings with measured ones.", "Spin–orbit coupling is left out, which can move the gradients at and beside In and Np. In our tests it moved some heavy elements' by next to nothing, and Bi's in Bi₂Se₃ by over half.", "The gradients are those of the magnetic state, whose order, uneven filling of the orbitals or slight distortion can give a site a gradient or an asymmetry that the structure's symmetry forbids.", "The remaining notes are on the crystal's structure and ground state.", "The ground state's moments on neptunium are the spins alone, without the orbital moments that spin–orbit coupling brings. The real moments on neptunium, and their order, may be quite different, or they may vanish.", "r²SCAN+U can choose the wrong magnetic order, or give one to a crystal that really has none."], "caution": "The crystal's structure or ground state is in some doubt; see the notes after the results.", "structure": {"cell": {"a": 7.041, "c": 13.636}, "sites": [["Rb", "2a", 0, 0, 0], ["In", "2a", 0, 0, 0.3312], ["Np", "2a", 0, 0, 0.663], ["Cl", "4c", 0.1759, 0.1759, 0.5188], ["Cl", "4c", 0.1856, 0.1856, 0.7995], ["Cl", "4c", 0.2373, 0.2373, 0.1671]], "relaxed_in": "r²SCAN+U (U = 1 eV on Np)", "starting_structure": "a calculated one from the Alexandria database"}, "values": {"sites": {"Np": {"isomer_shift_mm_per_s": -4, "quadrupole_coupling_mm_per_s": null}}}, "ground_state": {"method": "r²SCAN+U", "program": "dft", "energy_above_hull_meV_per_atom": 145, "magnetic_order": "ferromagnetic", "kind_of_order_is_decided_in_this_method": false}, "notes_on_the_results": {"notes": ["At Np the calculation gives a quadrupole coupling eQVzz of +13.90 mm/s, from Vzz = +7.10 at right angles to c and η = 0.52, with Vzz in 10²¹ V/m².", "No quadrupole coupling is given as a value, since the f shell may be partly filled, and this calculation can't be relied on for which of its orbitals are filled.", "No hyperfine field is given, since at Np it usually comes mostly from the 5f electrons' orbital moment, which needs spin–orbit coupling.", "The remaining notes are on the crystal's structure and ground state.", "The magnetic order is undecided, since the lowest states are too close to rank with confidence. The spins lie 7.0 Å or more apart and hardly couple, so they would be paramagnetic at all but the lowest temperatures.", "The gap depends on the order: in r²SCAN+U and on the same k-points, another state, with opposed spins and no net moment, has a gap that is 0.07 eV wider.", "The electrons with a U may settle in several states, and this is the lowest that a search found in this cell."]}, "run_times": {"this_property": ["r²SCAN single point (18 atoms, 16 k-points, spin-polarised): 2.3 min on 4 vCPUs (Intel Xeon).", "r²SCAN single point (18 atoms, 64 k-points, spin-polarised): 70 s on 16 vCPUs (Intel Xeon).", "r²SCAN single point with electric field gradients (18 atoms, 64 k-points, spin-polarised, 800 eV cutoff): 2.9 min on 16 vCPUs (Intel Xeon).", "Together these used 74 vCPU-minutes."]}}